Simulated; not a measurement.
{"formula": "LaRhPdSnSb", "space_group": "P4/nmm", "property": "Bader charges", "method": {"name": "r²SCAN, with Bader's analysis of the density", "program": "our DFT code", "known_error": "In our tests on over 100 crystals, our DFT code's and VASP's mean charges of an element differed by 0.01 e in the median, and by about 0.3 e at most, in perchlorates, where our DFT code's match a calculation with all the electrons."}, "notes": ["A Bader charge is not an oxidation state: in a salt it's usually smaller, and in an alloy it also counts how the atoms share the space.", "Our own script averages the atoms' charges, and gives any maximum of the density on a bond between two like atoms of a non-metal or metalloid to those atoms.", "Electrons between the atoms, as in an electride, count as an atom's unless the density has a maximum there.", "The values leave out spin–orbit coupling."], "structure": {"origin_choice": 2, "cell": {"a": 4.565, "c": 10.671}, "sites": [["La", "2c", 0.25, 0.25, 0.2443], ["Rh", "2c", 0.25, 0.25, 0.6249], ["Pd", "2a", 0.75, 0.25, 0], ["Sn", "2b", 0.75, 0.25, 0.5], ["Sb", "2c", 0.25, 0.25, 0.8641]], "relaxed_in": "r²SCAN", "starting_structure": "a calculated one from the Open Quantum Materials Database"}, "values": {"mean_charges_e": {"La": 1.6, "Rh": -1.12, "Pd": -0.59, "Sn": 0.25, "Sb": -0.15}, "mean_basin_volumes_Å3": {"La": 22.9, "Rh": 22.6, "Pd": 20.6, "Sn": 21.1, "Sb": 24.1}}, "ground_state": {"method": "r²SCAN", "program": "our DFT code", "energy_above_hull_meV_per_atom": 7, "magnetic_order": "none"}, "run_times": {"this_property": ["Our DFT code, r²SCAN single point with Bader charges (10 atoms, 384 k-points): 28 s on 4 vCPUs (AMD EPYC)."]}}